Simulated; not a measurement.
{"material": "amorphous ZrO₂ on monolayer WS₂", "family": "amorphous insulators on monolayer channels", "design": {"channel": "WS2", "host": "Zr", "guest": null, "share": 0.2, "nitrogen": 0}, "what": "one periodic stack of amorphous ZrO₂ and monolayer WS₂, with two interfaces", "formula": "W12Zr37H8O78S24", "method": "A stack is periodic, with one perfect trigonal prismatic sheet of 12 formula units between the two faces of a film of the insulator. The film was melted and quenched alone by the learned potential PET-MAD, with every mass set to 25 u, and four hydrogens on each face, which extra anions balance (two H₂O in an oxide). Restraints kept it within 21 Å, the anions apart, and each hydrogen on an anion near its face. That potential, with D3's dispersion, laid the sheet on the film and set the stack's height. Then r²SCAN+rVV10 relaxed its atoms for up to about eight steps at Γ, and r²SCAN at one other k-point lined up the sheet and the film's middle by the potentials at their atoms. The insulator's edges are medians over 6 cells of the glass alone, which PET-MAD quenched and r²SCAN relaxed. They are from PBE0 with 1/ε∞ of exact exchange, in one snapshot of PET-MAD's zero-point and 300 K vibrations. The sheet is cut from the 2H crystal, as r²SCAN+rVV10 relaxes that. Its edges are the free sheet's in HSE06, each moved as spin–orbit coupling moves r²SCAN's. The code is our DFT code, but for the crystal, the spin–orbit shifts and the glass's ε∞, which are VASP's.", "check_against_measurements": {"summary": "This method failed its check, against 20 barriers for holes by photoemission on MoS₂ and WS₂ of one or more layers. A change of insulator was 1.31 eV off (root mean square), where 0.5 was allowed and predicting no change gives 1.28. The values were 1.0 eV off, and the worst, one each of TiO₂ and ZnO, 2.5 eV. Three changes of channel on silica were 0.95 eV off, against 0.57. Six conduction edges by internal photoemission were from 0.4 eV too low to 1.4 eV too high. These figures are from before hydrogen was tethered to the anions in the melt. The channel's gap, which the barrier for electrons subtracts, is unchecked, as are the density, the permittivity and the bonds.", "properties": {}}, "caveats": ["The barriers rest on the dipoles of the film's faces, which the potential and the assumed amount of hydrogen set, and the standard errors leave that out. The potential feels no long-range field, and nothing keeps a film unpolarised. So a stack's barriers are for the film's middle, between faces whose own can differ by 2 eV. An insulator that is grown on a sheet may meet it quite differently, and its screening of the sheet's gap isn't included.", "A stack has a gap if r²SCAN gives it over 0.3 eV at its one k-point. The others are averaged in, and the mean is unsound if they are the majority.", "By our own rule, a cell is partly crystallised if its cations' strongest Bragg peak is over half a perfect crystal's. Glassy ones have 0.15 to 0.4 of it, and some lie between.", "The hybrid's gaps of these glasses can miss those of real films by about 2 eV either way. Silica's is 9.9 eV against a measured 8.9 (Afanas'ev and Stesmans, 2000).", "The quick quench leaves defects in some films, such as molecules of water, or silicon with under four anions."], "against_photoemission": "In this design's mean, the barrier for holes is 0.22 eV below one group's measured value.", "this_stack": {"electron_barrier_ev": 0.79, "hole_barrier_ev": 2.568, "r2scan_gap_at_one_k_point_ev": 2.461}, "mean_of_all_stacks": {"electron_barrier_ev": 1.363, "hole_barrier_ev": 1.994, "percent_with_a_gap": 100.0}, "partly_crystallised": false, "strongest_bragg_peak_of_the_cations": 0.353, "closest_pair_across_without_hydrogen": {"atoms": "S–O", "angstrom": 2.85}, "hydrogens_on_no_anion": 0, "oxygens_with_two_or_more_hydrogens": 1, "quench_ps": 13.8, "structure_from_learned_potential": {"lattice_angstrom": [[10.97, 0.0, 0.0], [-5.485, 9.5, 0.0], [0.0, 0.0, 23.97]], "sites_fractional": [["W", 0.1715, 0.6697, 0.0573], ["S", 0.8382, 0.3357, 0.9933], ["S", 0.8402, 0.3348, 0.1234], ["W", 0.3384, 0.0015, 0.0582], ["S", 0.0028, 0.6679, 0.9931], ["S", 0.0059, 0.6691, 0.1236], ["W", 0.1721, 0.1685, 0.0582], ["S", 0.8374, 0.8338, 0.9934], ["S", 0.8389, 0.8357, 0.1239], ["W", 0.338, 0.5015, 0.0584], ["S", 0.0055, 0.168, 0.9929], ["S", 0.0067, 0.1703, 0.1233], ["W", 0.505, 0.8362, 0.0584], ["S", 0.1724, 0.502, 0.9925], ["S", 0.1706, 0.5033, 0.1218], ["W", 0.5056, 0.3349, 0.0588], ["S", 0.1718, 0.0019, 0.9929], ["S", 0.1722, 0.0027, 0.1235], ["W", 0.6722, 0.6685, 0.0593], ["S", 0.3398, 0.3357, 0.9932], ["S", 0.3389, 0.3352, 0.1232], ["W", 0.8389, 0.0018, 0.0585], ["S", 0.5052, 0.6688, 0.9944], ["S", 0.5037, 0.6686, 0.1235], ["W", 0.6721, 0.1681, 0.0584], ["S", 0.3394, 0.8362, 0.9926], ["S", 0.3374, 0.8348, 0.1232], ["W", 0.8389, 0.5016, 0.0593], ["S", 0.5058, 0.169, 0.9933], ["S", 0.5053, 0.1683, 0.1237], ["W", 0.0051, 0.8353, 0.0584], ["S", 0.673, 0.5012, 0.9949], ["S", 0.6715, 0.5015, 0.1245], ["W", 0.0053, 0.3349, 0.0577], ["S", 0.6723, 0.0018, 0.9932], ["S", 0.6723, 0.0022, 0.1237], ["O", 0.9495, 0.1003, 0.8111], ["Zr", 0.2191, 0.9428, 0.8019], ["Zr", 0.9914, 0.5682, 0.45], ["O", 0.4652, 0.6771, 0.8337], ["O", 0.8723, 0.4009, 0.3929], ["O", 0.5154, 0.2966, 0.365], ["O", 0.6543, 0.9945, 0.6801], ["O", 0.9851, 0.673, 0.5292], ["O", 0.9745, 0.5624, 0.6723], ["O", 0.9323, 0.3256, 0.6211], ["Zr", 0.3927, 0.5464, 0.5687], ["O", 0.2443, 0.4583, 0.6342], ["Zr", 0.219, 0.8332, 0.5471], ["O", 0.7314, 0.3734, 0.2405], ["O", 0.5685, 0.5813, 0.5221], ["Zr", 0.4481, 0.8097, 0.7884], ["Zr", 0.7654, 0.0448, 0.3304], ["O", 0.8931, 0.2141, 0.2892], ["O", 0.5169, 0.7383, 0.6124], ["Zr", 0.6143, 0.6246, 0.8123], ["Zr", 0.5953, 0.3838, 0.6367], ["Zr", 0.7895, 0.6688, 0.5141], ["O", 0.7163, 0.1907, 0.4784], ["O", 0.4456, 0.4518, 0.7671], ["Zr", 0.5588, 0.3866, 0.2867], ["O", 0.2656, 0.3372, 0.5369], ["O", 0.3174, 0.8507, 0.8305], ["Zr", 0.8089, 0.7046, 0.3644], ["O", 0.7312, 0.5751, 0.6922], ["Zr", 0.4622, 0.0573, 0.3268], ["Zr", 0.0787, 0.2599, 0.652], ["Zr", 0.3642, 0.5328, 0.7073], ["O", 0.2731, 0.0652, 0.3429], ["O", 0.9903, 0.4268, 0.5153], ["O", 0.0142, 0.6919, 0.3793], ["O", 0.2864, 0.8473, 0.3413], ["O", 0.1009, 0.2256, 0.3973], ["O", 0.5131, 0.7902, 0.4187], ["O", 0.5203, 0.2963, 0.479], ["Zr", 0.659, 0.2967, 0.4241], ["O", 0.1398, 0.1169, 0.6509], ["O", 0.3523, 0.4086, 0.4289], ["O", 0.3618, 0.9231, 0.6261], ["Zr", 0.2924, 0.2485, 0.3688], ["O", 0.7655, 0.8439, 0.3178], ["Zr", 0.7903, 0.9582, 0.7524], ["O", 0.8941, 0.3735, 0.7613], ["Zr", 0.1665, 0.7482, 0.684], ["Zr", 0.1895, 0.6374, 0.3412], ["O", 0.3746, 0.1452, 0.8121], ["O", 0.4785, 0.0533, 0.4166], ["O", 0.7562, 0.4755, 0.5821], ["O", 0.4981, 0.5039, 0.6416], ["O", 0.8523, 0.8973, 0.6795], ["O", 0.3458, 0.6172, 0.3161], ["Zr", 0.8431, 0.1955, 0.543], ["Zr", 0.9622, 0.5211, 0.5884], ["O", 0.428, 0.9056, 0.5256], ["O", 0.2077, 0.086, 0.4487], ["Zr", 0.9667, 0.0319, 0.4436], ["Zr", 0.6806, 0.7141, 0.6601], ["O", 0.3057, 0.6838, 0.7217], ["Zr", 0.1641, 0.381, 0.4626], ["O", 0.4149, 0.2456, 0.6938], ["Zr", 0.8637, 0.5414, 0.7453], ["O", 0.9984, 0.197, 0.4947], ["Zr", 0.9792, 0.9437, 0.5986], ["Zr", 0.8596, 0.3759, 0.3073], ["Zr", 0.5055, 0.3057, 0.7679], ["O", 0.639, 0.9789, 0.7895], ["O", 0.6732, 0.1649, 0.6026], ["O", 0.9873, 0.906, 0.3853], ["O", 0.2677, 0.9534, 0.7203], ["O", 0.6924, 0.9804, 0.5354], ["O", 0.7829, 0.5204, 0.4558], ["O", 0.2126, 0.018, 0.5581], ["O", 0.5673, 0.7194, 0.7294], ["O", 0.6786, 0.1802, 0.3466], ["Zr", 0.5114, 0.6172, 0.4415], ["Zr", 0.5504, 0.9405, 0.6011], ["O", 0.7398, 0.7335, 0.4415], ["O", 0.1084, 0.4152, 0.8546], ["O", 0.0556, 0.9413, 0.8404], ["O", 0.1427, 0.525, 0.4139], ["O", 0.9412, 0.9039, 0.5122], ["O", 0.0489, 0.7209, 0.7596], ["Zr", 0.5474, 0.716, 0.303], ["O", 0.9195, 0.1701, 0.7132], ["O", 0.1739, 0.6666, 0.5984], ["O", 0.6194, 0.5848, 0.8914], ["O", 0.5669, 0.9228, 0.3006], ["O", 0.0493, 0.5275, 0.2852], ["Zr", 0.2976, 0.0708, 0.6455], ["O", 0.5535, 0.5779, 0.2439], ["O", 0.6667, 0.3119, 0.7048], ["O", 0.6915, 0.4764, 0.7989], ["Zr", 0.3396, 0.2091, 0.5132], ["O", 0.7606, 0.5263, 0.3213], ["O", 0.938, 0.1069, 0.5966], ["O", 0.7934, 0.8039, 0.7959], ["O", 0.1761, 0.3648, 0.7325], ["Zr", 0.1733, 0.9042, 0.3983], ["O", 0.3537, 0.3415, 0.2976], ["O", 0.0924, 0.8509, 0.6331], ["O", 0.7989, 0.7489, 0.5913], ["O", 0.5788, 0.599, 0.3605], ["O", 0.443, 0.2287, 0.5904], ["O", 0.333, 0.5851, 0.4967], ["O", 0.7882, 0.024, 0.4133], ["O", 0.1862, 0.7889, 0.4636], ["O", 0.4856, 0.182, 0.2643], ["Zr", 0.0225, 0.308, 0.7886], ["Zr", 0.7643, 0.2046, 0.6797], ["Zr", 0.5747, 0.9701, 0.4616], ["O", 0.2478, 0.4278, 0.2209], ["H", 0.6853, 0.2876, 0.219], ["H", 0.2684, 0.3831, 0.2523], ["H", 0.4623, 0.5351, 0.2247], ["H", 0.1872, 0.4597, 0.2362], ["H", 0.9975, 0.0555, 0.8308], ["H", 0.9585, 0.8689, 0.8318], ["H", 0.5695, 0.6134, 0.9165], ["H", 0.1504, 0.4665, 0.8885]]}, "structure_after_r2scan": {"lattice_angstrom": [[10.97, 0.0, 0.0], [-5.485, 9.5, 0.0], [0.0, 0.0, 23.97]], "sites_fractional": [["W", 0.2193, 0.7181, 0.055], ["S", 0.886, 0.3842, 0.9903], ["S", 0.8867, 0.3834, 0.1214], ["W", 0.3855, 0.0505, 0.0555], ["S", 0.0516, 0.7171, 0.9901], ["S", 0.0535, 0.7179, 0.1213], ["W", 0.2182, 0.2163, 0.0561], ["S", 0.885, 0.8831, 0.9903], ["S", 0.886, 0.884, 0.1215], ["W", 0.3855, 0.5504, 0.0562], ["S", 0.0522, 0.2164, 0.9901], ["S", 0.0517, 0.2167, 0.1213], ["W", 0.552, 0.8846, 0.0558], ["S", 0.2197, 0.5505, 0.99], ["S", 0.2185, 0.5523, 0.1203], ["W", 0.5535, 0.3843, 0.0557], ["S", 0.2185, 0.0503, 0.9902], ["S", 0.2189, 0.05, 0.1214], ["W", 0.7194, 0.7168, 0.0563], ["S", 0.3847, 0.3826, 0.991], ["S", 0.3864, 0.383, 0.121], ["W", 0.8855, 0.0503, 0.0557], ["S", 0.5528, 0.718, 0.9911], ["S", 0.5521, 0.7181, 0.1215], ["W", 0.7195, 0.2173, 0.0557], ["S", 0.3863, 0.8847, 0.9897], ["S", 0.3851, 0.884, 0.1212], ["W", 0.8864, 0.5505, 0.0563], ["S", 0.5528, 0.2177, 0.9901], ["S", 0.5523, 0.2167, 0.1208], ["W", 0.0522, 0.8838, 0.0557], ["S", 0.7214, 0.551, 0.991], ["S", 0.7197, 0.5504, 0.1219], ["W", 0.0526, 0.3834, 0.0556], ["S", 0.7191, 0.0506, 0.9902], ["S", 0.719, 0.0507, 0.1214], ["O", 0.9378, 0.0871, 0.8132], ["Zr", 0.2021, 0.9247, 0.8041], ["Zr", 0.9749, 0.5529, 0.4509], ["O", 0.4412, 0.6555, 0.8326], ["O", 0.8558, 0.3904, 0.3931], ["O", 0.5052, 0.2901, 0.3659], ["O", 0.6373, 0.9798, 0.6818], ["O", 0.972, 0.6598, 0.5312], ["O", 0.9597, 0.5472, 0.6739], ["O", 0.9196, 0.3112, 0.6227], ["Zr", 0.379, 0.5334, 0.569], ["O", 0.2312, 0.4421, 0.6348], ["Zr", 0.2039, 0.8176, 0.5486], ["O", 0.7175, 0.3592, 0.2411], ["O", 0.555, 0.5699, 0.5221], ["Zr", 0.434, 0.7957, 0.7886], ["Zr", 0.7521, 0.0331, 0.3304], ["O", 0.8829, 0.2046, 0.2909], ["O", 0.5022, 0.7241, 0.6141], ["Zr", 0.5962, 0.6074, 0.813], ["Zr", 0.5807, 0.3693, 0.6388], ["Zr", 0.7745, 0.6518, 0.5153], ["O", 0.7049, 0.1769, 0.4794], ["O", 0.4325, 0.4366, 0.7662], ["Zr", 0.5456, 0.3744, 0.2867], ["O", 0.2524, 0.3237, 0.5369], ["O", 0.3032, 0.834, 0.8312], ["Zr", 0.798, 0.6982, 0.3616], ["O", 0.7154, 0.5609, 0.6941], ["Zr", 0.4487, 0.0421, 0.3269], ["Zr", 0.064, 0.2446, 0.6534], ["Zr", 0.3487, 0.518, 0.7078], ["O", 0.2633, 0.0533, 0.3452], ["O", 0.9762, 0.4123, 0.5169], ["O", 0.9944, 0.6806, 0.3828], ["O", 0.2703, 0.833, 0.3435], ["O", 0.0892, 0.2134, 0.3988], ["O", 0.4989, 0.7765, 0.4224], ["O", 0.5009, 0.2775, 0.4793], ["Zr", 0.6433, 0.2811, 0.4253], ["O", 0.1252, 0.1017, 0.6521], ["O", 0.3396, 0.3999, 0.428], ["O", 0.3459, 0.9072, 0.628], ["Zr", 0.2808, 0.237, 0.3695], ["O", 0.7525, 0.8344, 0.3145], ["Zr", 0.7773, 0.9424, 0.7552], ["O", 0.8816, 0.3601, 0.7649], ["Zr", 0.1525, 0.7334, 0.6852], ["Zr", 0.1806, 0.6247, 0.3429], ["O", 0.357, 0.1275, 0.8129], ["O", 0.4682, 0.0415, 0.4171], ["O", 0.7418, 0.4602, 0.5848], ["O", 0.4845, 0.4897, 0.642], ["O", 0.8374, 0.8823, 0.6815], ["O", 0.3361, 0.6076, 0.3156], ["Zr", 0.83, 0.1809, 0.5443], ["Zr", 0.9481, 0.5064, 0.59], ["O", 0.4144, 0.8948, 0.5273], ["O", 0.192, 0.0711, 0.4507], ["Zr", 0.954, 0.0191, 0.4445], ["Zr", 0.6659, 0.7, 0.661], ["O", 0.2924, 0.6702, 0.7219], ["Zr", 0.1504, 0.3683, 0.4636], ["O", 0.403, 0.2282, 0.6959], ["Zr", 0.8499, 0.5271, 0.7471], ["O", 0.9843, 0.183, 0.4955], ["Zr", 0.9642, 0.9273, 0.5996], ["Zr", 0.8462, 0.3643, 0.3076], ["Zr", 0.4913, 0.2893, 0.7705], ["O", 0.6267, 0.9629, 0.7914], ["O", 0.6598, 0.1505, 0.6043], ["O", 0.9755, 0.8996, 0.3838], ["O", 0.2516, 0.9369, 0.7219], ["O", 0.6779, 0.9659, 0.5372], ["O", 0.7663, 0.495, 0.4629], ["O", 0.1968, 0.001, 0.5595], ["O", 0.5546, 0.7054, 0.7313], ["O", 0.6658, 0.1681, 0.3468], ["Zr", 0.5, 0.6039, 0.4408], ["Zr", 0.5353, 0.9269, 0.6027], ["O", 0.7284, 0.7109, 0.4402], ["O", 0.1246, 0.4169, 0.8494], ["O", 0.0407, 0.9251, 0.8435], ["O", 0.1268, 0.5105, 0.4151], ["O", 0.924, 0.8885, 0.513], ["O", 0.0347, 0.7062, 0.7611], ["Zr", 0.5358, 0.7036, 0.2985], ["O", 0.905, 0.1552, 0.7149], ["O", 0.1598, 0.6512, 0.6], ["O", 0.5729, 0.5425, 0.8905], ["O", 0.5519, 0.9101, 0.301], ["O", 0.0372, 0.5175, 0.2879], ["Zr", 0.2821, 0.0549, 0.6478], ["O", 0.5393, 0.5586, 0.242], ["O", 0.6559, 0.3002, 0.7068], ["O", 0.6776, 0.4636, 0.8002], ["Zr", 0.3235, 0.1921, 0.5157], ["O", 0.7478, 0.5173, 0.3207], ["O", 0.9244, 0.0917, 0.5975], ["O", 0.7769, 0.7884, 0.8002], ["O", 0.1613, 0.3494, 0.7326], ["Zr", 0.1584, 0.8914, 0.3999], ["O", 0.3391, 0.3268, 0.2982], ["O", 0.0777, 0.8356, 0.6345], ["O", 0.7849, 0.7337, 0.5928], ["O", 0.5665, 0.5931, 0.3583], ["O", 0.427, 0.2132, 0.5924], ["O", 0.3178, 0.5708, 0.4978], ["O", 0.7742, 0.0077, 0.4132], ["O", 0.1723, 0.7752, 0.4649], ["O", 0.4711, 0.1682, 0.2655], ["Zr", 0.0109, 0.2947, 0.7906], ["Zr", 0.7496, 0.1893, 0.6816], ["Zr", 0.5609, 0.9573, 0.4635], ["O", 0.2414, 0.4208, 0.2192], ["H", 0.6711, 0.2735, 0.2194], ["H", 0.254, 0.3709, 0.2508], ["H", 0.4485, 0.5162, 0.2223], ["H", 0.1809, 0.4543, 0.2333], ["H", 0.9846, 0.0427, 0.8341], ["H", 0.9425, 0.8532, 0.8366], ["H", 0.5045, 0.5536, 0.9117], ["H", 0.2048, 0.4869, 0.8697]]}, "definitions": "The barrier for holes is the channel's valence edge less the insulator's, and that for electrons is the insulator's conduction edge less the channel's. By our own rule, the glass's valence edge passes over one filled level for every 20 anions, which in oxides usually puts it 0.2 to 0.7 eV under the highest, and with nitrogen can put it further. Its conduction edge passes over up to as many empty levels that are spread over fewer than ten atoms.", "run_times": ["r²SCAN and HSE06 on the channel in our DFT code, 2 runs (3 to 12 atoms): 22 to 28 s each on 16 vCPUs (AMD EPYC, Intel Xeon).", "melt, quench and vibrations of the glass with PET-MAD, 6 runs (99 atoms): 888 to 1,535 s each on 4 vCPUs (AMD EPYC, Intel Xeon).", "r²SCAN relaxation of the glass in our DFT code, 6 runs (99 atoms): 70 to 394 s each on 16 vCPUs (AMD EPYC, Intel Xeon).", "levels of the glass in our DFT code, once with HSE06 and twice with dielectric-dependent PBE0, 6 runs (99 atoms): 195 to 486 s each on 16 vCPUs (AMD EPYC, Intel Xeon).", "melt and quench of the film with PET-MAD, 16 runs (123 atoms): 1,994 to 2,267 s each on 4 vCPUs (AMD EPYC).", "relaxation of the sheet on the film with PET-MAD and D3, 16 runs (159 atoms): 308 to 803 s each on 4 vCPUs (AMD EPYC, Intel Xeon).", "r²SCAN+rVV10 relaxation of the stack in our DFT code, 16 runs (159 atoms): 62 to 184 s each on 16 vCPUs (AMD EPYC, Intel Xeon)."]}